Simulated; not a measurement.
{"what": "The passage of one Na atom through graphene with a single C vacancy, at 2% biaxial tension.", "series": ["Metals through graphene with a single C vacancy, at 2% biaxial tension (the metal changes)", "Na through graphene with a single C vacancy, under biaxial tension (the strain changes)"], "method": "Plane-wave PAW DFT in our DFT code, with a smooth cutoff about 390 eV, Gaussian smearing of 0.05 eV, a dipole correction and a search for lower electronic states at each minimum and top. Structures, and every value that names no other method, are from r²SCAN+rVV10 on a shifted 2×2 k-mesh, at its own lattice constant. The values of HSE06+rVV10, rev-vdW-DF2, RPBE are single points at those structures, and not their own minima or saddles. HSE06's rVV10 has our DFT code's own fitted damping. RPBE has no dispersion. Each value under energies includes the change that r²SCAN+rVV10 gave on a shifted 4×4 k-mesh. The periodic cell is neutral, with one guest, and the sheet free-standing, with no substrate, metal film or field. Energies are static, with no zero-point or thermal terms, and with collinear spin and no spin–orbit coupling.", "search": "The learned potential PET-MAD-S 1.6 proposed the structures: it dropped the atom on up to ten spots of each face (or of one, where they're alike) and put it at 16 random places in the sheet, all within 2.3 Å of the defect's middle, and relaxed 12 ways through, of which 1 had its minima relaxed in DFT. The minima and tops given here were then relaxed in r²SCAN+rVV10, with every atom free and the cell fixed, the tops by a climbing elastic band. The atom was also dropped into the widest channel in r²SCAN+rVV10 itself. The path is the lowest over all those hops, which may be joined through copies by symmetry. Hops that looked far lower than the highest weren't climbed. No path was tried on which the atom stays behind in place of one of the sheet's, so a lower route may exist.", "lab_check": "The barriers are unchecked, as we found no measured one for a metal's passage through a known opening. Against related measurements, mostly on supported sheets or bulk crystals, r²SCAN+rVV10 missed two of our marks. Taking a top under the free atom's energy plus 0.3 eV as passable, it gave 4 of 5 reported outcomes (3 of them inferred with DFT's help), but not the only one that was blocked, Au at bilayer silica. For K on graphene it gave a binding 46% (0.46 eV) stronger, and a height just over 7% lower, than those on graphite, against marks of 25% and 7%. It met our marks on 6 bond lengths in graphene's holes (1.2% off on average; 4 are EXAFS fits of N-doped carbon powders) and on adatoms' sites and magnetism (5 of 6 right, but not Co's site).", "known_errors": "The search can miss a lower path or minimum. A second one, with other random starts and twice the effort, moved 5 of 58 random cases' barriers by over 0.1 eV: one down by 0.4 eV (53%), and four up by 8 to 14%. Another learned potential led DFT to a barrier over 0.1 eV lower in 2 of 27 (by 4 to 5%), and to such a deeper minimum in 1 of 28 (by 7% of its binding). Cells about twice as large moved 10 barriers by 0.05 eV on average (1.5% of their mean, but 45% of the smallest), and their binding energies by up to 7%, though the cases that depend most on the k-mesh weren't among them. In 4 cases VASP, on the same structures, differed by up to 0.02 eV in the barrier (at most 8%) and up to 0.13 eV in the binding energy (29% of that one).", "definitions": "A minimum counts if the guest has pulled none of the sheet's atoms from its place and lies within 3.1 Å of the defect's axis, or else only where no other was found. A landing is the lowest such one that an atom dropped from that side relaxed into, which can lie within the sheet, or at which the proposed paths stopped at over 0.5 Å from the middle on that side, if the way from there has the same top. A barrier is the path's top over that landing, so it leaves out the energy to get away again afterwards. The binding energy is the free atom's and the empty sheet's, less that of the deepest minimum that counts, which needn't lie on the path. A height is over the sheet's middle plane, as that lies about the atom. The solid metal is bcc Na.", "doubts": ["Some of these results are doubtful; see the notes after them."], "empty_sheet": {"cell": "C71", "unstrained_lattice_constant_A": 2.455, "faces_are_alike": true, "widest_straight_channel_radius_to_the_nuclei_A": 1.55, "buckling_A": 0.01, "cell_moment_muB": {"r²SCAN+rVV10": 2.0, "HSE06+rVV10": 2.0, "rev-vdW-DF2": 2.0, "RPBE": 2.0}, "work_function_of_the_upper_face_eV": 4.54, "about": "This is the lowest form that was found from starts near the plain cut. One whose atoms have hopped to other sites could be lower.", "largest_move_as_the_opening_relaxed_A": 0.15}, "free_atom_moment_muB": {"r²SCAN+rVV10": 1.0, "HSE06+rVV10": 1.0, "rev-vdW-DF2": 1.0, "RPBE": 1.0}, "outcome": "In r²SCAN+rVV10 the cell's moment is 3 μB at the upper landing and 1 at the top, so the barrier assumes that the spin changes freely on the way.", "energies": {"barrier_from_above_eV": {"r²SCAN+rVV10": 4.95, "HSE06+rVV10": 5.07, "rev-vdW-DF2": 4.89, "RPBE": 5.0}, "binding_energy_eV": {"r²SCAN+rVV10": 2.27, "HSE06+rVV10": 2.34, "rev-vdW-DF2": 2.0, "RPBE": 1.71}, "top_over_the_free_atom_eV": {"r²SCAN+rVV10": 2.68, "HSE06+rVV10": 2.73, "rev-vdW-DF2": 2.89, "RPBE": 3.28}, "deepest_minimum_over_the_solid_metal_eV": {"r²SCAN+rVV10": -1.14}, "top_over_the_solid_metal_eV": {"r²SCAN+rVV10": 3.81}, "deepest_minimum_over_an_adatom_on_the_perfect_sheet_eV": {"r²SCAN+rVV10": -1.14, "HSE06+rVV10": -1.34, "rev-vdW-DF2": -1.09, "RPBE": -1.07}, "top_over_an_adatom_on_the_perfect_sheet_eV": {"r²SCAN+rVV10": 3.81, "HSE06+rVV10": 3.73, "rev-vdW-DF2": 3.8, "RPBE": 3.92}}, "agreement": {"barrier_from_above": "The 4 functionals span 0.18 eV (4% of r²SCAN+rVV10's value), and agree on the sign.", "binding_energy": "The 4 functionals span 0.63 eV (28% of r²SCAN+rVV10's value), and agree on the sign.", "top_over_the_free_atom": "The 4 functionals span 0.60 eV (22% of r²SCAN+rVV10's value), and agree on the sign."}, "rates": {"about": "log₁₀ of the passages a second of an atom at the upper landing, by Arrhenius's law with an assumed, and not calculated, attempt frequency of 10¹³ per second. It leaves out getting away on the far side, and the atom's leaving by easier ways.", "at_100_C": {"r²SCAN+rVV10": -53.9, "HSE06+rVV10": -55.5, "rev-vdW-DF2": -53.0, "RPBE": -54.5, "spread_in_decades": 2.4}, "at_400_C": {"r²SCAN+rVV10": -24.1, "HSE06+rVV10": -25.0, "rev-vdW-DF2": -23.6, "RPBE": -24.4, "spread_in_decades": 1.3}}, "landing_from_above": {"height_A": 1.92, "nearest_neighbours_A": {"C": [2.45, 2.45, 2.46]}, "guest_hirshfeld_moment_muB": 0.06, "guest_bader_charge_e": 0.89, "largest_move_of_a_sheet_atom_A": 0.08, "cell_moment_muB": {"r²SCAN+rVV10": 3.0, "HSE06+rVV10": 3.0, "rev-vdW-DF2": 2.7, "RPBE": 2.87}, "work_function_of_the_upper_face_eV": 3.64}, "top_of_the_path": {"height_A": 0.02, "nearest_neighbours_A": {"C": [1.95, 1.98, 1.98, 2.51, 2.51, 2.58, 2.59]}, "guest_hirshfeld_moment_muB": 0.08, "guest_bader_charge_e": 0.81, "largest_move_of_a_sheet_atom_A": 0.88, "cell_moment_muB": {"r²SCAN+rVV10": 1.0, "HSE06+rVV10": 1.0, "rev-vdW-DF2": 1.0, "RPBE": 1.0}, "work_function_of_the_upper_face_eV": 4.35, "energy_of_bending_the_sheet_alone_eV": 3.06}, "path": {"about": "From above to below, in r²SCAN+rVV10, without the finer mesh. Energies count from the landing from above, and the images' include the smearing's entropy.", "steps": [{"minimum_eV": 0.0, "height_A": 1.92, "nearest_neighbours_A": {"C": [2.45, 2.45, 2.46]}}, {"hop": "climbed", "top_eV": 4.94, "images_height_A": [1.92, 1.77, 0.98, 0.02, -0.76, -1.42, -1.83, -1.92], "images_eV": [0.0, 0.29, 2.67, 5.13, 3.51, 0.99, 0.15, 0.0], "images_cell_moment_muB": [3.0, 3.0, 3.0, 3.0, 3.0, 3.0, 3.0, 3.0]}, {"minimum_eV": 0.0, "height_A": -1.92, "nearest_neighbours_A": {"C": [2.45, 2.45, 2.46]}}], "crosses_this_far_from_the_axis_A": 0.1}, "structures": {"about": "Cartesian positions in Å, from r²SCAN+rVV10, of the guest and of 24 of the sheet's atoms about its way.", "cell": [[15.023, 0.0, 0.0], [-7.512, 13.01, 0.0], [0.0, 0.0, 14.0]], "empty": ["C 1.31 -0.76 0.00", "C -1.23 2.18 0.00", "C 0.05 1.59 0.00", "C -1.24 3.63 0.00", "C 1.23 -2.16 0.00", "C 2.50 -2.89 0.00", "C 2.49 0.01 0.00", "C 3.75 -0.72 0.00", "C 1.28 2.21 0.00", "C 2.52 1.47 0.00", "C 0.01 4.36 0.00", "C 1.27 3.66 0.00", "C 3.75 -2.16 0.00", "C 3.76 2.17 0.00", "C -3.77 -0.74 0.00", "C -3.77 -2.18 0.00", "C -2.53 -2.93 0.00", "C -2.50 -0.02 0.00", "C -1.35 -0.83 0.00", "C -3.74 2.16 0.00", "C -2.49 1.44 0.00", "C 0.00 -4.34 0.00", "C -1.28 -2.21 0.00", "C -0.01 -2.92 0.00"], "landing_from_above": ["Na 0.00 0.01 1.96", "C 1.35 -0.78 0.06", "C -1.25 2.20 0.03", "C 0.00 1.56 0.06", "C -1.26 3.64 0.00", "C 1.28 -2.18 0.02", "C 2.52 -2.91 0.00", "C 2.53 -0.02 0.02", "C 3.78 -0.73 0.00", "C 1.25 2.20 0.02", "C 2.51 1.45 0.02", "C 0.00 4.35 0.00", "C 1.26 3.64 0.00", "C 3.77 -2.18 -0.01", "C 3.75 2.17 0.00", "C -3.78 -0.73 0.01", "C -3.77 -2.18 0.00", "C -2.53 -2.91 0.00", "C -2.53 -0.02 0.03", "C -1.35 -0.78 0.06", "C -3.75 2.17 0.01", "C -2.51 1.45 0.03", "C 0.00 -4.33 0.00", "C -1.28 -2.18 0.02", "C 0.00 -2.90 0.02"], "top_of_the_path": ["Na 0.12 -0.07 0.06", "C 1.65 -0.95 -0.78", "C -1.29 2.26 0.36", "C 0.02 1.84 0.55", "C -1.28 3.69 0.14", "C 1.32 -2.24 -0.34", "C 2.56 -2.95 -0.14", "C 2.60 -0.02 -0.33", "C 3.83 -0.74 -0.14", "C 1.27 2.24 0.11", "C 2.51 1.44 -0.12", "C 0.00 4.38 0.05", "C 1.27 3.68 0.02", "C 3.80 -2.19 -0.12", "C 3.76 2.17 -0.08", "C -3.83 -0.73 0.14", "C -3.79 -2.19 0.05", "C -2.55 -2.94 0.01", "C -2.60 -0.02 0.36", "C -1.59 -0.94 0.55", "C -3.76 2.17 0.18", "C -2.53 1.46 0.34", "C 0.00 -4.34 -0.08", "C -1.30 -2.23 0.11", "C 0.01 -2.90 -0.12"]}, "notes_on_the_results": {"doubts": ["At the top an electronic state lies 0.19 eV under the one that the band followed. Its energy is given, though the structure isn't that state's own saddle."]}, "run_times": ["relaxation with r²SCAN+rVV10 in our DFT code (2 atoms): 4 s on 8 vCPUs (AMD EPYC).", "starting structures, relaxed by the learned potential PET-MAD-S 1.6 (71 atoms): 61 s on 4 vCPUs (AMD EPYC).", "r²SCAN+rVV10 relaxations in our DFT code, with searches for lower electronic states, 16 runs (71 to 72 atoms): 140 to 906 s each on 16 vCPUs (AMD EPYC, Intel Xeon).", "a search for resting places and paths, by the learned potential PET-MAD-S 1.6 (72 atoms): 735 s on 8 vCPUs (AMD EPYC).", "r²SCAN+rVV10 climbing elastic band in our DFT code, with a search for lower electronic states at its top, 2 runs (72 atoms): 941 to 1,190 s each on 16 vCPUs (AMD EPYC 9755, Intel Xeon).", "single points in our DFT code, with searches for lower electronic states, by r²SCAN+rVV10, rev-vdW-DF2, RPBE, 4 runs (1 to 72 atoms): 38 to 582 s each on 16 vCPUs (AMD EPYC).", "HSE06+rVV10 single point in our DFT code, started from r²SCAN+rVV10's, with searches for lower electronic states, 2 runs (72 atoms): 37 to 38 s each on one H100.", "single points in our DFT code, with searches for lower electronic states, by r²SCAN+rVV10 (71 atoms): 158 s on 16 vCPUs (Intel Xeon).", "HSE06+rVV10 single point in our DFT code, started from r²SCAN+rVV10's, with searches for lower electronic states, 2 runs (1 to 71 atoms): 14 to 23 s each on one H200.", "r²SCAN+rVV10 relaxation of the solid metal in our DFT code (1 atoms): 13 s on 8 vCPUs (AMD EPYC)."]}